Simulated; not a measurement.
{"formula": "Rh2RuO6", "space_group": "P4_2/mnm", "property": "Mössbauer parameters", "of": {"nucleus": "99Ru"}, "method": {"name": "r²SCAN", "program": "dft", "known_error": "In our tests its isomer shifts missed 11 measured ones by 0.06 mm/s on average, of a range of 1.9."}, "notes": ["The parameters are for atoms at rest. Velocities are for the γ ray of 89.4 keV. The coupling is eQVzz, for the excited level's tabulated quadrupole moment Q of +231 mb (Stone, IAEA, INDC(NDS)-0833, 2021).", "The hyperfine field rests on the calculated magnetic order, leaves out its orbital and dipolar parts, which can be as large, and isn't given as a value. In our tests on two oxides, with parallel spins, it was 0.9 and 2.9 times the measured one.", "The isomer shift is against Ru metal, from the density at the nucleus by a straight line that is fitted to the measured shifts of 11 sites. Four of those are complex ions, which we calculated in salts of our own choice. We haven't compared this nucleus's calculated couplings with measured ones.", "The gradients are those of the magnetic state, whose order, uneven filling of the orbitals or slight distortion can give a site a gradient or an asymmetry that the structure's symmetry forbids.", "The gradient at Ru depends on how its open d shell is filled, which spin–orbit coupling, left out here, can change. In our tests on four salts of Fe with nearly degenerate d orbitals, the splittings were mostly 1.6 to 3 times too large.", "Where the asymmetry is near 1, the signs and Vzz's axis say little.", "The remaining notes are on the crystal's structure and ground state.", "Without a U, r²SCAN can turn an insulating oxide or halide with moments into a metal.", "r²SCAN can give a metal moments that are too large, or that the real one lacks, and can choose the wrong order."], "caution": "The crystal's structure or ground state is in some doubt; see the notes after the results.", "structure": {"cell": {"a": 4.487, "c": 9.278}, "sites": [["Rh", "4e", 0, 0, 0.333], ["Ru", "2a", 0, 0, 0], ["O", "4f", 0.3015, 0.3015, 0], ["O", "8j", 0.3088, 0.3088, 0.3352]], "relaxed_in": "r²SCAN", "starting_structure": "a guess, made by putting other elements into another crystal's structure, and relaxing or resizing it with learned potentials"}, "values": {"sites": {"Ru": {"isomer_shift_mm_per_s": -0.06, "quadrupole_coupling_mm_per_s": 1.21, "Vzz_1e21_V_per_m2": 15.6, "asymmetry": 0.97, "contact_hyperfine_field_T": null}}}, "ground_state": {"method": "r²SCAN", "program": "dft", "energy_above_hull_meV_per_atom": 0, "magnetic_order": "ferrimagnetic", "kind_of_order_is_decided_in_this_method": false}, "notes_on_the_results": {"notes": ["At Ru the asymmetry is so near 1 that the quadrupole coupling and Vzz have no sign.", "At Ru the calculation gives a contact hyperfine field of size 6.8 T.", "By Löwdin's projections, Ru's d orbitals hold 6.20 electrons, and dxy + dx²−y² − (dxz + dyz)/2 − dz² is +0.52, with z along the axis of Vzz. These counts move charge from anions to cations, so they compare only between sites with like neighbours, and to about 0.03 electron. A positive imbalance makes Vzz more positive, but uneven p orbitals, which aren't counted, often outweigh it.", "The remaining notes are on the crystal's structure and ground state.", "The magnetic order is undecided, since the lowest states are too close to rank with confidence."]}, "run_times": {"this_property": ["r²SCAN single point with electric field gradients, 2 runs (18 atoms, spin-polarised): 31 s (486 k-points) and 57 s (980 k-points) on 16 vCPUs (AMD EPYC).", "r²SCAN single point (18 atoms, 486 k-points, spin-polarised): 33 s on 16 vCPUs (AMD EPYC).", "Together these used 32 vCPU-minutes."]}}